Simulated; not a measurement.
{"subject": "a clean grain boundary", "material": "Hf (hcp)", "boundary": "(10-11)[1-210] symmetric tilt boundary", "method": "Plane-wave PAW DFT in our DFT code, at 0 K, without vibrations or spin–orbit coupling. The cell is a periodic bicrystal of 20 atoms, with two equivalent boundaries about 12 Å apart. r²SCAN relaxed its atoms (to 0.01 eV/Å, from a shaken start in place of the program's test for saddles) and its third vector, with the other two held at r²SCAN's bulk lattice. The boundary's energy is the bicrystal's excess over the perfect crystal, on the same k-points in the plane. The work of separation is the energy to part one boundary into two faces in the same repeat, so it has no plastic work and no larger reconstruction. The faces are as the cut leaves them, and may keep part of the boundary. r²SCAN relaxed the faces on a coarser mesh, and their energy is on the bicrystal's. The values in PBEsol and RPBE are single points on r²SCAN's structures, scaled evenly to each method's own bulk volume. The bicrystal's mesh has 176 k-points, a Gaussian smearing of 0.15 eV is extrapolated to none, and the smooth cutoff's middle is 450 eV in r²SCAN, 450 eV in PBEsol and 450 eV in RPBE. The search for lower electronic states was on for these energies.", "search": "Potentials only proposed the structures. 2,972 trials, many with annealing, varied the grains' slide and the boundary's number of atoms, in repeats of up to 5 coincidence cells. Most ran on the learned potential NEP89, and the learned potential PET-MAD ranked the best. The first two searches, which were independent, ended on the same energy. No other form came close on the potential, and r²SCAN relaxed this one. The cut is the weakest that the potential found among 11 flat and wavy ones, with the two weakest compared in r²SCAN.", "lab_check": "This sort missed its lab check, of clean boundaries in metals. The median of three of our higher-energy boundaries stood for a polycrystal. The energies were measured hot, and ours are at 0 K. Works of separation are unchecked.", "our_tests": "These are of samples from all our crystals. Of 62 boundaries searched again, about three times as long and from other seeds, 4 fell by 3 to 5% in energy and no other by over 1%. In 30, grains 1.7 times as thick changed the energy by 1.3% on average (at most 6.5%), and the excess volume by 0.03 Å (10% of its mean). Relaxing 13 again, with no symmetry and the program's own tolerances and test for saddles, left 12 within 0.5%, while one grain of the other transformed. On six, VASP's r²SCAN was within 3% of our DFT code's in the work of separation, and in the energy within 4%, or 0.003 J/m² for a twin of 0.02.", "doubts": ["Some of these results are doubtful; see the notes after them."], "geometry": {"relation": "The upper grain is the lower one turned by 180° about the boundary's normal.", "disorientation_deg": 57, "lower_grain's_directions": {"x": "[1-210]", "y": "[10-1-2]"}, "r²SCAN_lattice_constants_A": [3.198, 3.198, 5.047], "in_series": ["symmetric tilt about [1-210], at 123° (the tilt angle, which is 0° on (0001))", "twins by 180° about the boundary's normal"]}, "boundary_energy_J_m2": {"r²SCAN": 0.175, "PBEsol": 0.165, "RPBE": 0.169}, "work_of_separation_J_m2": {"r²SCAN": 3.73, "PBEsol": 3.72, "RPBE": 3.15}, "agreement": "The methods agree on the sign of the boundary's energy, and span 6% of r²SCAN's value. The methods agree on the sign of the work of separation, and span 16% of r²SCAN's value.", "r²SCAN_plain_faces": {"about": "r²SCAN relaxed the perfect crystal's slab, 14 Å thick or more and in its smallest repeat, at the flat cut on this plane that the potential found weakest. Where the grains' planes differ, it's the mean of their two slabs. The work to those faces is the work of that cleaving less the boundary's energy.", "work_of_cleaving_the_perfect_crystal_J_m2": 3.9, "work_of_separation_to_those_faces_J_m2": 3.72}, "r²SCAN_form": {"about": "A bond joins atoms within 3.84 Å. An atom is disturbed if its nearest shells, of twelve or more atoms, lie, as a root mean square, over a tenth of the shortest bond from their places in either grain. A hole's radius is the distance from its middle to the nearest nucleus. Counts are for one boundary.", "excess_volume_A3_per_A2": 0.09, "repeat_in_coincidence_cells": 1, "repeat's_area_A2": 18.4, "the_boundary's_plane_is": "a mirror", "disturbed_atoms_per_nm2": 10.9, "net_bonds_missing_per_nm2": 0.0, "bonds_cut_in_separation_per_nm2": 38.0, "shortest_distances_A": {"bicrystal": {"Hf–Hf": 2.97}, "bulk": {"Hf–Hf": 3.13}}, "roomiest_hole's_radius_A": {"bicrystal": 2.23, "bulk": 2.24}}, "r²SCAN_sites": {"about": "The 4 most disturbed of the boundary's unlike sites, and then the bulk's.", "columns": ["element", "height_over_the_boundary_A", "in_each_repeat", "bonds", "shortest_bond_A", "mean_bond_A", "voronoi_volume_A3"], "rows": [["Hf", 0.0, 1, 11, 2.97, 3.1, 21.7], ["Hf", 0.0, 1, 13, 3.06, 3.25, 23.5], ["Hf", 2.28, 2, 12, 3.06, 3.17, 22.5], ["Hf", 2.65, 2, 12, 2.97, 3.18, 22.7], ["Hf", "bulk", null, 12, 3.13, 3.16, 22.4]]}, "r²SCAN_structure": {"about": "The relaxed bicrystal, in Cartesian Å. One boundary lies at z = 12.23, and the other at about 0.", "cell": [[3.198, 0.0, 0.0], [-1.599, 5.757, 0.0], [0.0, 0.0, 24.463]], "atoms": ["Hf 0.00 3.73 0.00", "Hf 1.60 1.04 0.00", "Hf 1.60 5.11 2.28", "Hf 0.00 2.39 2.65", "Hf 1.60 0.67 4.71", "Hf 1.60 3.74 5.08", "Hf 0.00 2.02 7.15", "Hf 0.00 5.09 7.52", "Hf 1.60 3.36 9.58", "Hf 0.00 0.65 9.95", "Hf 1.60 2.02 12.23", "Hf 0.00 4.72 12.23", "Hf 0.00 0.65 14.52", "Hf 1.60 3.36 14.88", "Hf 0.00 5.09 16.95", "Hf 0.00 2.02 17.31", "Hf 1.60 3.74 19.39", "Hf 1.60 0.67 19.75", "Hf 0.00 2.39 21.81", "Hf 1.60 5.11 22.18"]}, "notes_on_the_results": {"doubts": ["So small an energy is sensitive to the k-points. ", "In r²SCAN the cleaved cell is spin-polarised."]}, "run_times": ["search for the boundary's low forms, on the learned potential NEP89 (in LAMMPS) and the learned potential PET-MAD, 2 runs: 319 to 335 s each on 16 vCPUs (Intel Xeon).", "r²SCAN relaxation of the bulk, in our DFT code (2 atoms): 24 s on 16 vCPUs (AMD EPYC).", "r²SCAN relaxation of one form of the boundary, with single points of it and of the perfect crystal, in our DFT code (20 atoms): 385 s on 8 vCPUs (Intel Xeon).", "r²SCAN single points of the bicrystal and the perfect crystal, in our DFT code (20 atoms): 441 s on 8 vCPUs (AMD EPYC).", "search for the weakest cut, on the learned potential PET-MAD (20 atoms): 26 s on 16 vCPUs (Intel Xeon).", "r²SCAN relaxation and single point of the cleaved cell, in our DFT code, 3 runs (12 to 20 atoms): 1,987 to 9,790 s each on 8 vCPUs (Intel Xeon).", "PBEsol relaxation of the bulk, in our DFT code (2 atoms): 19 s on 16 vCPUs (AMD EPYC).", "PBEsol single points of the bicrystal and the perfect crystal, in our DFT code (20 atoms): 293 s on 8 vCPUs (AMD EPYC).", "PBEsol single point of the cleaved cell, in our DFT code (20 atoms): 1,310 s on 8 vCPUs (Intel Xeon).", "RPBE relaxation of the bulk, in our DFT code (2 atoms): 31 s on 16 vCPUs (Intel Xeon).", "RPBE single points of the bicrystal and the perfect crystal, in our DFT code (20 atoms): 502 s on 8 vCPUs (Intel Xeon).", "RPBE single point of the cleaved cell, in our DFT code (20 atoms): 2,109 s on 8 vCPUs (Intel Xeon).", "search for the perfect crystal's weakest flat cut, on the learned potential PET-MAD (12 atoms): 35 s on 8 vCPUs (AMD EPYC)."]}